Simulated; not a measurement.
{"series": "Responses to fields and strains: HfO2 with n Si on cation sites, in a cell of 32 formula units, with the dopants in quasi-random arrangement 3, stress-free", "what_changes": "the number n", "about": "These values are gathered from the members' own records, and the series may have further members that aren't given here. A pair of members is compared in the methods that have both. The methods disagree on it if two put it in opposite orders, each by more than any stated margin, and it's otherwise too close to tell if one is within that margin. Signs are counted likewise. A percentage is null where the mean size is within the margin. Agreement between methods doesn't show that they're right.", "quantities": [{"quantity": "the polar phase's mean static permittivity", "methods_and_checks": ["DFT, for one domain at 0 K, from structures that the learned potential PET-MAD proposed. Each functional has its own relaxations. Against measurements, the static permittivity of stress-free cells in r²SCAN+rVV10 had errors of −31 to +145% (8 values) in HfO2 and its alloys and −11 to +27% (6 values) in ZrO2 and its alloys."], "members": [{"member": "n = 0 (Hf32O64)", "r²SCAN+rVV10": 20.9, "r²SCAN": 21.6, "PBEsol": 22.3, "LDA": 21.1, "HSE06": 20.8}, {"member": "n = 2 (Hf30Si2O64)", "r²SCAN+rVV10": 21.3, "r²SCAN": 22.3, "PBEsol": 22.5, "LDA": 21.2, "HSE06": 22.1}, {"member": "n = 4 (Hf28Si4O64)", "note": "No value in r²SCAN+rVV10. It relaxed to a structure nearer to the tetragonal phase."}], "agreement": {"margin": 0.2, "all methods": {"on_each_member's_sign": {"agree": 2, "disagree": 0}, "on_each_pair's_order": {"agree": 0, "disagree": 0, "too_close_to_tell": 1}}, "r²SCAN against r²SCAN+rVV10": {"on_each_member's_sign": {"agree": 2, "disagree": 0}, "on_each_pair's_order": {"agree": 1, "disagree": 0}, "mean_difference": 0.85, "mean_absolute_difference_as_percent_of_the_mean_size": 4.0, "mean_absolute_difference_in_changes_between_members_as_percent_of_their_mean_size": 75.0}, "PBEsol against r²SCAN+rVV10": {"on_each_member's_sign": {"agree": 2, "disagree": 0}, "on_each_pair's_order": {"agree": 0, "disagree": 0, "too_close_to_tell": 1}, "mean_difference": 1.3, "mean_absolute_difference_as_percent_of_the_mean_size": 6.2, "mean_absolute_difference_in_changes_between_members_as_percent_of_their_mean_size": 50.0}, "LDA against r²SCAN+rVV10": {"on_each_member's_sign": {"agree": 2, "disagree": 0}, "on_each_pair's_order": {"agree": 0, "disagree": 0, "too_close_to_tell": 1}, "mean_difference": 0.05, "mean_absolute_difference_as_percent_of_the_mean_size": 0.7, "mean_absolute_difference_in_changes_between_members_as_percent_of_their_mean_size": 75.0}, "HSE06 against r²SCAN+rVV10": {"on_each_member's_sign": {"agree": 2, "disagree": 0}, "on_each_pair's_order": {"agree": 1, "disagree": 0}, "mean_difference": 0.35, "mean_absolute_difference_as_percent_of_the_mean_size": 2.1, "mean_absolute_difference_in_changes_between_members_as_percent_of_their_mean_size": 225.0}}}, {"quantity": "the polar phase's e33, in C/m²", "methods_and_checks": ["DFT, for one domain at 0 K, from structures that the learned potential PET-MAD proposed. Each functional has its own relaxations. Signs are for an axis along the polarisation, as counted from the fluorite structure. This quantity wasn't checked against measurements in HfO2 or ZrO2."], "members": [{"member": "n = 0 (Hf32O64)", "r²SCAN+rVV10": -1.4, "r²SCAN": -1.27, "PBEsol": -1.34, "LDA": -1.47, "HSE06": -1.3}, {"member": "n = 2 (Hf30Si2O64)", "r²SCAN+rVV10": -1.03, "r²SCAN": -0.87, "PBEsol": -0.99, "LDA": -1.18, "HSE06": -0.82}, {"member": "n = 4 (Hf28Si4O64)", "note": "No value in r²SCAN+rVV10. It relaxed to a structure nearer to the tetragonal phase."}], "agreement": {"margin": 0.015, "all methods": {"on_each_member's_sign": {"agree": 2, "disagree": 0}, "on_each_pair's_order": {"agree": 1, "disagree": 0}}, "r²SCAN against r²SCAN+rVV10": {"on_each_member's_sign": {"agree": 2, "disagree": 0}, "on_each_pair's_order": {"agree": 1, "disagree": 0}, "mean_difference": 0.145, "mean_absolute_difference_as_percent_of_the_mean_size": 11.9, "mean_absolute_difference_in_changes_between_members_as_percent_of_their_mean_size": 8.1}, "PBEsol against r²SCAN+rVV10": {"on_each_member's_sign": {"agree": 2, "disagree": 0}, "on_each_pair's_order": {"agree": 1, "disagree": 0}, "mean_difference": 0.05, "mean_absolute_difference_as_percent_of_the_mean_size": 4.1, "mean_absolute_difference_in_changes_between_members_as_percent_of_their_mean_size": 5.4}, "LDA against r²SCAN+rVV10": {"on_each_member's_sign": {"agree": 2, "disagree": 0}, "on_each_pair's_order": {"agree": 1, "disagree": 0}, "mean_difference": -0.11, "mean_absolute_difference_as_percent_of_the_mean_size": 9.1, "mean_absolute_difference_in_changes_between_members_as_percent_of_their_mean_size": 21.6}, "HSE06 against r²SCAN+rVV10": {"on_each_member's_sign": {"agree": 2, "disagree": 0}, "on_each_pair's_order": {"agree": 1, "disagree": 0}, "mean_difference": 0.155, "mean_absolute_difference_as_percent_of_the_mean_size": 12.8, "mean_absolute_difference_in_changes_between_members_as_percent_of_their_mean_size": 29.7}}}, {"quantity": "the polar phase's d33 with its plane clamped, in pm/V", "methods_and_checks": ["DFT, for one domain at 0 K, from structures that the learned potential PET-MAD proposed. Each functional has its own relaxations. Signs are for an axis along the polarisation, as counted from the fluorite structure. This quantity wasn't checked against measurements in HfO2 or ZrO2."], "members": [{"member": "n = 0 (Hf32O64)", "r²SCAN+rVV10": -3.42, "r²SCAN": -3.1, "PBEsol": -3.42, "LDA": -3.64, "HSE06": -3.11}, {"member": "n = 2 (Hf30Si2O64)", "r²SCAN+rVV10": -2.67, "r²SCAN": -2.3, "PBEsol": -2.68, "LDA": -3.07, "HSE06": -2.21}, {"member": "n = 4 (Hf28Si4O64)", "note": "No value in r²SCAN+rVV10. It relaxed to a structure nearer to the tetragonal phase."}], "agreement": {"margin": 0.05, "all methods": {"on_each_member's_sign": {"agree": 2, "disagree": 0}, "on_each_pair's_order": {"agree": 1, "disagree": 0}}, "r²SCAN against r²SCAN+rVV10": {"on_each_member's_sign": {"agree": 2, "disagree": 0}, "on_each_pair's_order": {"agree": 1, "disagree": 0}, "mean_difference": 0.345, "mean_absolute_difference_as_percent_of_the_mean_size": 11.3, "mean_absolute_difference_in_changes_between_members_as_percent_of_their_mean_size": 6.7}, "PBEsol against r²SCAN+rVV10": {"on_each_member's_sign": {"agree": 2, "disagree": 0}, "on_each_pair's_order": {"agree": 1, "disagree": 0}, "mean_difference": -0.005, "mean_absolute_difference_as_percent_of_the_mean_size": 0.2, "mean_absolute_difference_in_changes_between_members_as_percent_of_their_mean_size": 1.3}, "LDA against r²SCAN+rVV10": {"on_each_member's_sign": {"agree": 2, "disagree": 0}, "on_each_pair's_order": {"agree": 1, "disagree": 0}, "mean_difference": -0.31, "mean_absolute_difference_as_percent_of_the_mean_size": 10.2, "mean_absolute_difference_in_changes_between_members_as_percent_of_their_mean_size": 24.0}, "HSE06 against r²SCAN+rVV10": {"on_each_member's_sign": {"agree": 2, "disagree": 0}, "on_each_pair's_order": {"agree": 1, "disagree": 0}, "mean_difference": 0.385, "mean_absolute_difference_as_percent_of_the_mean_size": 12.6, "mean_absolute_difference_in_changes_between_members_as_percent_of_their_mean_size": 20.0}}}, {"quantity": "the tetragonal phase's mean static permittivity", "methods_and_checks": ["DFT, for one domain at 0 K, from structures that the learned potential PET-MAD proposed. Each functional has its own relaxations. Against measurements, the static permittivity of stress-free cells in r²SCAN+rVV10 had errors of −31 to +145% (8 values) in HfO2 and its alloys and −11 to +27% (6 values) in ZrO2 and its alloys."], "members": [{"member": "n = 0 (Hf32O64)", "r²SCAN+rVV10": 79.6, "r²SCAN": 122.1, "PBEsol": 85.4, "LDA": 56.2, "HSE06": 81.3}, {"member": "n = 2 (Hf30Si2O64)", "note": "In every method the tetragonal cell has distorted with the cell's own period, and only 53 to 63% of the Hf and Zr that could have eight bonds keep them. That can halve its permittivity. In r²SCAN+rVV10 the tetragonal cell would deform if it were wholly free, so its permittivity is only that of a held cell. The other methods weren't tested for that. The tetragonal phase's ions don't respond linearly to fields of ±1 MV/cm in r²SCAN+rVV10, so its linear values may hold only for much smaller ones.", "PBEsol": 45.5, "LDA": 43.4, "HSE06": 76.2}, {"member": "n = 4 (Hf28Si4O64)", "note": "In every method the tetragonal cell has distorted with the cell's own period, and only 46 to 57% of the Hf and Zr that could have eight bonds keep them. That can halve its permittivity.", "r²SCAN+rVV10": 27.5, "r²SCAN": 26.8, "PBEsol": 28.6, "LDA": 30.5, "HSE06": 25.4}]}, {"quantity": "the monoclinic phase's mean static permittivity", "methods_and_checks": ["DFT, for one domain at 0 K, from structures that the learned potential PET-MAD proposed. Each functional has its own relaxations. Against measurements, the static permittivity of stress-free cells in r²SCAN+rVV10 had errors of −31 to +145% (8 values) in HfO2 and its alloys and −11 to +27% (6 values) in ZrO2 and its alloys."], "members": [{"member": "n = 0 (Hf32O64)", "r²SCAN+rVV10": 17.3, "r²SCAN": 17.6, "PBEsol": 18.2, "LDA": 17.5, "HSE06": 17.0}, {"member": "n = 2 (Hf30Si2O64)", "r²SCAN+rVV10": 17.7, "r²SCAN": 17.7, "PBEsol": 19.0, "LDA": 17.7, "HSE06": 17.2}, {"member": "n = 4 (Hf28Si4O64)", "note": "In r²SCAN and HSE06 the monoclinic cell lies 27 to 28% of the way from the pure phase to the tetragonal phase, so its permittivity can be far from an undistorted one's. Of two searches for the stress-free monoclinic phase, before any neutral vacancy was added, the less distorted cell was kept, which lay 24% of the way to another phase or variant. The other, at 29%, was 5 meV per formula unit lower in r²SCAN+rVV10.", "r²SCAN+rVV10": 19.3, "r²SCAN": 17.9, "PBEsol": 18.5, "LDA": 18.3, "HSE06": 17.4}], "agreement": {"margin": 0.2, "all methods": {"on_each_member's_sign": {"agree": 3, "disagree": 0}, "on_each_pair's_order": {"agree": 1, "disagree": 1, "too_close_to_tell": 1}}, "r²SCAN against r²SCAN+rVV10": {"on_each_member's_sign": {"agree": 3, "disagree": 0}, "on_each_pair's_order": {"agree": 1, "disagree": 0, "too_close_to_tell": 2}, "mean_difference": -0.367, "mean_absolute_difference_as_percent_of_the_mean_size": 3.1, "mean_absolute_difference_in_changes_between_members_as_percent_of_their_mean_size": 85.0}, "PBEsol against r²SCAN+rVV10": {"on_each_member's_sign": {"agree": 3, "disagree": 0}, "on_each_pair's_order": {"agree": 2, "disagree": 1}, "mean_difference": 0.467, "mean_absolute_difference_as_percent_of_the_mean_size": 5.5, "mean_absolute_difference_in_changes_between_members_as_percent_of_their_mean_size": 105.0}, "LDA against r²SCAN+rVV10": {"on_each_member's_sign": {"agree": 3, "disagree": 0}, "on_each_pair's_order": {"agree": 2, "disagree": 0, "too_close_to_tell": 1}, "mean_difference": -0.267, "mean_absolute_difference_as_percent_of_the_mean_size": 2.2, "mean_absolute_difference_in_changes_between_members_as_percent_of_their_mean_size": 60.0}, "HSE06 against r²SCAN+rVV10": {"on_each_member's_sign": {"agree": 3, "disagree": 0}, "on_each_pair's_order": {"agree": 1, "disagree": 0, "too_close_to_tell": 2}, "mean_difference": -0.9, "mean_absolute_difference_as_percent_of_the_mean_size": 5.0, "mean_absolute_difference_in_changes_between_members_as_percent_of_their_mean_size": 80.0}}}]}